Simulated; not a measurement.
{"material": "amorphous Co₃₈Fe₃₈B₂₄", "nominal_atomic_percent": {"B": 24.0, "Co": 38.0, "Fe": 38.0}, "how_its_cells_were_made": "The learned potential PET-OMat-S 1.0 cooled 4 melts of about 100 atoms (starting temperature 2500 to 2800 K) at 69 to 76 K/ps, with its pressure corrected to DFT's, to 45% of their starting temperature, and then to 300 K in a few ps. VASP, in r²SCAN at one k-point, with collinear spin from a ferromagnetic start, then relaxed each glass's atoms and volume at 0 K. So fast a quench leaves more disorder than a real glass has, and the composition may really crystallise or unmix.", "cell": "Number 4 of 4. One cell's values scatter about the glass's.", "atoms_in_the_cell": {"B": 24, "Co": 38, "Fe": 38}, "structure": {"method": "A learned potential's quench, relaxed in r²SCAN by VASP.", "cubic_cell_side_angstrom": 9.953, "positions_angstrom": {"B": [[5.31, 0.47, 2.58], [6.16, 8.56, 5.4], [7.43, 2.4, 7.34], [8.14, 7.59, 3.55], [1.45, 8.5, 5.29], [5.16, 6.89, 0.2], [0.65, 0.57, 0.29], [8.83, 0.95, 0.15], [6.38, 5.69, 7.1], [2.69, 6.02, 2.31], [4.07, 3.67, 0.35], [0.47, 3.73, 4.74], [9.8, 9.02, 5.83], [8.18, 9.16, 2.6], [3.41, 5.74, 3.96], [2.85, 5.42, 7.6], [5.37, 8.47, 1.27], [7.01, 4.02, 2.06], [2.86, 9.6, 4.43], [5.23, 0.73, 8.81], [7.73, 8.66, 9.31], [2.49, 0.45, 0.03], [9.89, 6.33, 0.51], [0.71, 3.21, 7.84]], "Co": [[7.09, 1.03, 3.25], [6.68, 4.03, 6.07], [5.22, 4.72, 3.77], [4.72, 7.28, 4.59], [8.75, 4.95, 4.68], [3.55, 7.21, 8.14], [1.44, 9.88, 6.84], [5.82, 2.52, 9.66], [7.0, 1.49, 5.61], [1.45, 8.79, 9.23], [1.3, 2.69, 3.1], [7.1, 3.28, 3.85], [9.62, 7.05, 5.1], [1.42, 1.5, 8.53], [4.99, 0.03, 4.56], [3.35, 1.17, 6.0], [8.96, 2.31, 8.6], [1.15, 2.31, 6.0], [2.53, 2.31, 1.06], [9.1, 7.24, 8.97], [1.13, 4.86, 1.28], [1.23, 5.34, 3.77], [6.81, 6.52, 8.89], [4.4, 0.48, 0.74], [5.5, 7.43, 6.98], [7.03, 6.68, 5.17], [8.47, 5.85, 6.99], [3.44, 5.72, 0.41], [3.42, 8.63, 6.12], [9.36, 8.86, 0.92], [2.48, 6.46, 5.79], [8.25, 5.12, 0.7], [6.34, 8.52, 3.16], [9.1, 2.14, 4.38], [7.74, 2.51, 0.97], [5.51, 9.85, 6.89], [4.7, 6.7, 2.27], [3.49, 9.77, 8.27]], "Fe": [[7.26, 7.45, 1.1], [4.77, 4.71, 8.39], [1.45, 7.38, 1.48], [1.82, 9.84, 1.96], [3.41, 4.11, 2.36], [3.44, 8.2, 0.37], [2.16, 4.05, 9.15], [2.99, 3.39, 7.03], [8.07, 9.33, 4.74], [2.35, 7.58, 3.7], [9.4, 1.01, 2.26], [9.44, 6.4, 2.53], [5.77, 4.92, 0.79], [7.25, 4.16, 8.54], [8.97, 3.47, 6.49], [1.57, 6.37, 9.08], [0.69, 7.55, 7.19], [9.11, 0.93, 6.51], [5.68, 8.66, 9.12], [3.91, 8.93, 2.71], [4.97, 2.52, 4.74], [9.15, 3.84, 2.64], [3.33, 1.42, 3.26], [7.8, 8.39, 7.04], [0.22, 2.76, 0.58], [1.0, 0.58, 4.43], [7.09, 5.85, 2.96], [3.65, 2.1, 8.96], [6.92, 0.14, 1.0], [0.92, 4.92, 6.54], [4.51, 5.25, 6.0], [5.34, 2.57, 2.04], [9.42, 9.66, 8.48], [2.8, 3.74, 4.71], [9.66, 4.79, 8.81], [7.22, 0.65, 8.49], [0.12, 8.59, 3.39], [5.34, 2.32, 7.24]]}}, "density": {"method": "The volume that VASP's r²SCAN gave after the learned potential's quench.", "known_error": "Against 31 measured amorphous metals it was 3% high on average, and its root-mean-square error in a change was 9%.", "g_per_cm3": 7.78}}